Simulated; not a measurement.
{"formula": "BaFe2(P2O7)2", "space_group": "C2/c", "property": "lattice thermal conductivity", "of": {"temperature_K": 600}, "method": {"name": "the phonons' Boltzmann equation with three-phonon, four-phonon and isotope scattering but none by spins, and wave-like tunnelling between branches, on forces from r²SCAN+U", "program": "The DFT code, phono3py 4.13 and FourPhonon 1.3, with our own scripts for the force constants", "known_error": "In our test of r²SCAN near 300 K on 7 crystals with such strongly damped phonons, it was typically a factor of 1.4 from the measured value, and mostly too low. None of those was a metal or a magnet, or held hydrogen."}, "notes": ["The conductivity is a mean over directions, for the perfect lattice as it is at 0 K, whether or not that survives to this temperature.", "The force constants were fitted to the forces in 70 randomly displaced supercells, with Born charges found by perturbation theory with PBEsol+U, on the crystal as relaxed in that, with a U of 3.5 eV on Fe.", "The forces are those of the ferrimagnetic state that was calculated, at 0 K. Heat that the spins carry is left out, and so is their scattering of phonons. That scattering would lower the lattice's part, above all where the spins are disordered. In our test at 300 K, MnF₂, MnO and MnTe, and NiO and Fe₂O₃ with a U, came out at 0.7 to 1.4 times their measured conductivities, but Cr₂O₃ at 3.4 times.", "The strongest bonds set the cubic forces' share, which says little of a loosely held atom.", "The carriers' medians are weighted by the heat that each mode carries, and that of the free path needn't be the product of the other two. These medians follow whichever modes still carry the heat, so more scattering can raise them.", "Branches are counted from the lowest at each wavevector.", "The phonons' mesh has 90 wavevectors, and a listed mode's share of the heat is that of all its equivalent wavevectors together. The modes nearest Γ also stand for the longer waves that the mesh misses, so their shares, and those of the lowest frequencies, depend on the mesh. The four-phonon rates are sampled at random, so the lifetime and share of a mode that is scattered mostly that way can be far off.", "Tunnelling between branches is in the conductivity, and is left out of the shares of the heat and of the medians.", "The heat capacity and the diffusivity too are the vibrations' alone.", "Wavevectors q are in the reciprocal axes of the conventional cell.", "The remaining notes are on the crystal's structure and ground state.", "A real form can lie above another if it is made at high pressure or temperature. DFT can also misrank two forms, as r²SCAN puts rutile above anatase, and hcp Co above bcc.", "In our tests on oxides, the gap in r²SCAN with a U missed measured ones by 0.5 eV on average, and was about as often too wide as too narrow.", "r²SCAN+U can choose the wrong magnetic order, or give one to a crystal that really has none."], "caution": "Some of these results are doubtful; see the notes after them.", "values": {"conductivity_W_per_m_K": 1.1, "conductivity_by_axis_W_per_m_K": {"a": 1.3, "b": 0.93, "c": 1.2}, "principal_conductivities_W_per_m_K": [0.93, 1.2, 1.4], "isotopically_pure_conductivity_W_per_m_K": 1.1, "conductivity_in_100_nm_grains_W_per_m_K": 1.1, "conductivity_by_axis_within_one_100_nm_grain_W_per_m_K": {"a": 1.3, "b": 0.92, "c": 1.2}, "frequency_below_which_heat_is_carried_in_100_nm_grains_cm-1": {"50%": 80, "90%": 344}, "percent_of_heat_by_the_lowest_three_branches_in_100_nm_grains": 26, "lattice_thermal_diffusivity_mm2_per_s": 0.4, "isochoric_heat_capacity_MJ_per_m3_K": 2.84, "heat_carriers": {"median_free_path_nm": 1.5, "median_speed_km_per_s": 2.0, "median_lifetime_ps": 0.86, "percent_of_heat_capacity_that_carries_half_the_heat": 1.9}, "frequency_below_which_heat_is_carried_cm-1": {"50%": 77, "90%": 338}, "percent_of_heat_by_frequency_cm-1": {"0 to 100": 58, "100 to 200": 21, "200 to 300": 10, "300 to 400": 5, "400 to 500": 1, "500 to 600": 3, "over 600": 4}, "percent_of_heat_by_branch": {"1": 5, "2": 11, "3": 11, "4": 11, "5": 12, "6": 4, "7 to 126": 47}, "modes_that_carry_the_most_heat": [{"branch": 2, "at": "q = (1/3, 0, 0)", "equivalent_wavevectors": 2, "frequency_cm-1": 39, "speed_km_per_s": 2.9, "lifetime_ps": 6.0, "percent_of_heat": 3.9}, {"branch": 5, "at": "q = (0, 1/3, 0)", "equivalent_wavevectors": 2, "frequency_cm-1": 58, "speed_km_per_s": 4.3, "lifetime_ps": 2.2, "percent_of_heat": 3.6}, {"branch": 2, "at": "q = (0, 0, 1/5)", "equivalent_wavevectors": 2, "frequency_cm-1": 28, "speed_km_per_s": 3.8, "lifetime_ps": 4.3, "percent_of_heat": 3.0}, {"branch": 5, "at": "q = (0, 1/3, 1/5)", "equivalent_wavevectors": 4, "frequency_cm-1": 63, "speed_km_per_s": 3.5, "lifetime_ps": 1.6, "percent_of_heat": 2.6}, {"branch": 1, "at": "q = (0, 0, 1/5)", "equivalent_wavevectors": 2, "frequency_cm-1": 21, "speed_km_per_s": 3.2, "lifetime_ps": 5.2, "percent_of_heat": 2.4}, {"branch": 2, "at": "q = (1/3, 0, −1/5)", "equivalent_wavevectors": 2, "frequency_cm-1": 37, "speed_km_per_s": 2.8, "lifetime_ps": 3.7, "percent_of_heat": 2.2}, {"branch": 2, "at": "q = (0, 1/3, 0)", "equivalent_wavevectors": 2, "frequency_cm-1": 38, "speed_km_per_s": 2.5, "lifetime_ps": 3.0, "percent_of_heat": 1.6}, {"branch": 5, "at": "q = (1/3, 0, −1/5)", "equivalent_wavevectors": 2, "frequency_cm-1": 72, "speed_km_per_s": 4.4, "lifetime_ps": 1.1, "percent_of_heat": 1.6}], "heat_capacity_weighted_anharmonic_linewidth_percent_of_frequency": 5.5, "cubic_forces_at_classical_thermal_displacements_percent_of_harmonic": 18, "four_phonon_percent_of_heat_carrying_phonons_scattering": 24, "tunnelling_percent_of_conductivity": 62}, "structure": {"cell": {"a": 10.64, "b": 10.485, "c": 9.71, "beta": 103.21}, "sites": [["Ba", "4c", 0.25, 0.25, 0], ["Fe", "4a", 0, 0, 0], ["Fe", "4e", 0, 0.4506, 0.25], ["P", "8f", 0.0596, 0.3096, 0.5571], ["P", "8f", 0.2194, 0.0436, 0.2992], ["O", "8f", 0.0217, 0.1739, 0.5848], ["O", "8f", 0.0336, 0.4014, 0.8941], ["O", "8f", 0.0654, 0.3304, 0.4051], ["O", "8f", 0.1261, 0.0821, 0.1631], ["O", "8f", 0.1556, 0.0078, 0.4176], ["O", "8f", 0.1821, 0.4421, 0.2146], ["O", "8f", 0.1999, 0.3262, 0.6589]], "relaxed_in": "r²SCAN+U (U = 2.5 eV on Fe)", "starting_structure": "a measured one from the Crystallography Open Database"}, "ground_state": {"method": "r²SCAN+U", "program": "dft", "energy_above_hull_meV_per_atom": 8, "magnetic_order": "ferrimagnetic"}, "notes_on_the_results": {"notes": ["The direction of the lowest principal value lies along b.", "The conductivity would be 17% higher without four-phonon scattering, and unchanged in the relaxation-time approximation.", "Our own correction for the longest sound waves, which phono3py's mesh samples poorly, gives 5% of the conductivity.", "The grains' walls are taken to scatter every phonon. The conductivity in grains includes 0.71 W/(m K) of tunnelling, which was calculated again with the walls' scattering added to the modes' widths. The values by axis within one grain include tunnelling.", "Tunnelling isn't calculated again for the mean values without four-phonon scattering and with one isotope of each element, but is held at 0.71 W/(m K).", "By the fitted force constants, the lowest optical mode at Γ is 37 cm⁻¹, moving the atoms mostly along c, with 75% of its kinetic energy on Ba and 13% on O; and the lowest mode of the waves that double the cell, at the zone-boundary point q = (1, 0, 0), is 22 cm⁻¹, moving the atoms mostly along c, with 87% of its kinetic energy on Ba and 11% on O. Under 40 cm⁻¹ the fit can be off by tens of cm⁻¹, and can hide a weak instability. A mode can be low because its atoms are heavy, so these shares needn't show which atom is held most loosely.", "At 600 K its phonons are strongly damped. Heat then also shifts their frequencies, which is left out, and can change the value by a third or more.", "A separate calculation of its harmonic spectrum, by frozen waves, found no imaginary mode at its own wavevectors.", "The remaining notes are on the crystal's structure and ground state.", "The crystal lies 8 meV per atom above another structure of this formula, a measured one (COD 1562446) in space group P-1.", "Its opposed Fe moments are equal, as in an antiferromagnet, and it counts as ferrimagnetic only because no symmetry relates their sites."]}, "run_times": {"this_property": ["Drawing of randomly displaced supercells: 6 s on 4 vCPUs (Intel Xeon).", "r²SCAN+U single point, 74 runs (spin-polarised): from 17 s (126 atoms, 4 k-points) to 3.2 min (210 atoms, 4 k-points) on 16 vCPUs, summing to 90 min.", "PBEsol+U single point (42 atoms, 18 k-points, spin-polarised): 36 s on 4 vCPUs (AMD EPYC).", "PBEsol+U single point (42 atoms, 75 k-points, spin-polarised): 33 s on 16 vCPUs (Intel Xeon).", "PBEsol+U relaxation (42 atoms, 18 k-points, spin-polarised, 7 steps): 25 s on 16 vCPUs (AMD EPYC).", "PBEsol+U single point with band energies, 3 runs (42 atoms, 75 k-points, spin-polarised): from 45 s (bands at 17 k-points) to 56 s (bands at 41 k-points) on 16 vCPUs (AMD EPYC), summing to 2.6 min.", "PBEsol+U DFPT permittivity and Born charges with their ground state (42 atoms, 32 k-points, further k-points of its own for the field's response, spin-polarised): 4.2 min on 16 vCPUs (Intel Xeon).", "phono3py and FourPhonon, phonon Boltzmann transport with three-phonon scattering and randomly sampled four-phonon processes, after a fit of force constants to given forces (42 atoms, 90 three-phonon q-points): 15 min on 16 vCPUs (Intel Xeon).", "Together these used 30 vCPU-hours."]}}